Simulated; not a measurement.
{"formula": "Cr2Co3Ir3", "space_group": "Amm2", "property": "Bader charges", "method": {"name": "r²SCAN, with Bader's analysis of the density", "program": "our DFT code", "known_error": "In our tests on over 100 crystals, our DFT code's and VASP's mean charges of an element differed by 0.01 e in the median, and by about 0.3 e at most, in perchlorates, where our DFT code's match a calculation with all the electrons."}, "notes": ["A Bader charge is not an oxidation state: in a salt it's usually smaller, and in an alloy it also counts how the atoms share the space.", "Our own script averages the atoms' charges, and gives any maximum of the density on a bond between two like atoms of a non-metal or metalloid to those atoms.", "Electrons between the atoms, as in an electride, count as an atom's unless the density has a maximum there.", "The values leave out spin–orbit coupling.", "The remaining notes are on the crystal's structure and ground state.", "r²SCAN puts the magnetic metals Cr, Fe and Co too low in energy beside many of their compounds, so one that has been made can seem unstable, most of all where that element is among its competing phases.", "r²SCAN can give a metal moments that are too large, or that the real one lacks, and can choose the wrong order."], "values": {"mean_charges_e": {"Cr": 0.95, "Co": 0.11, "Ir": -0.75}, "mean_basin_volumes_Å3": {"Cr": 9.5, "Co": 11.2, "Ir": 16.6}}, "structure": {"cell": {"a": 4.248, "b": 5.342, "c": 9.008}, "sites": [["Cr", "2a", 0, 0, 0], ["Cr", "2b", 0.5, 0, 0.3262], ["Co", "2a", 0, 0, 0.4981], ["Co", "4e", 0.5, 0.2358, 0.5783], ["Ir", "2b", 0.5, 0, 0.8352], ["Ir", "4d", 0, 0.2502, 0.2439]], "relaxed_in": "r²SCAN", "starting_structure": "a calculated one from the Open Quantum Materials Database"}, "ground_state": {"method": "r²SCAN", "program": "our DFT code", "energy_above_hull_meV_per_atom": 89, "magnetic_order": "ferrimagnetic"}, "run_times": {"this_property": ["Our DFT code, r²SCAN single point with Bader charges (8 atoms, 864 k-points, spin-polarised): 86 s on 16 vCPUs (Intel Xeon)."]}}